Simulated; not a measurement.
{"formula": "La3AuSiS7", "space_group": "P6_3", "property": "dielectric response", "method": {"name": "r²SCAN perturbation theory, at 0 K", "program": "dft", "known_error": "In our tests against measurements, in r²SCAN, electronic permittivities over 5, in transition metals' compounds, were typically 16% too high (12 crystals), and static ones under 20 in those compounds were 13% off (10, mostly measured at room temperature)."}, "notes": ["The indices and the reflectance, at normal incidence, hold well below the gap and above the vibrations, and the polarisability is by Clausius and Mossotti's relation. A single permittivity is a mean over directions, and the single index and the reflectance follow from the mean electronic permittivity. The principal indices are listed lowest first, and the birefringence is their spread.", "Tensors have x along a and y in the plane of a and b, and a Born tensor is that of the atom at its site's listed position, with a row for each direction of the field. An element's sites are numbered in the structure's order.", "The listed frequencies are harmonic, at Γ and transverse, with each degenerate set given once. Stability away from Γ wasn't calculated.", "The static permittivity is for a cell that keeps its shape, so it leaves out any part from a piezoelectric strain.", "The values leave out spin–orbit coupling.", "The remaining notes are on the crystal's structure and ground state.", "The gap in r²SCAN is typically 20 to 30% too narrow, by our tests.", "With spin–orbit coupling a gap in r²SCAN is usually too narrow, so it needn't be nearer the real one than the gap without."], "caution": "Some of these results are doubtful; see the notes after them.", "values": {"static_permittivity": 15.2, "electronic_permittivity": 6.78, "ionic_permittivity": 8.46, "refractive_index": 2.6, "principal_refractive_indices": [2.59, 2.61, 2.61], "birefringence": 0.02, "reflectance_below_the_gap": 0.198, "electronic_polarisability_Å3_per_formula_unit": 43.6, "static_permittivity_tensor": [[15.0, 0, 0], [0, 15.0, 0], [0, 0, 15.7]], "electronic_permittivity_tensor": [[6.81, 0, 0], [0, 6.81, 0], [0, 0, 6.71]], "born_charges_e": [{"site": "La", "mean": 4.18, "tensor": [[3.44, -0.22, 0.38], [-0.16, 5.03, 0.63], [0.27, 0.16, 4.07]]}, {"site": "Au", "mean": 0.4, "tensor": [[0.39, 0, 0], [0, 0.39, 0], [0, 0, 0.42]]}, {"site": "Si", "mean": 2.96, "tensor": [[2.76, 0.2, 0], [-0.2, 2.76, 0], [0, 0, 3.37]]}, {"site": "S1", "mean": -2.18, "tensor": [[-1.89, -0.01, 0], [0.01, -1.89, 0], [0, 0, -2.77]]}, {"site": "S2", "mean": -2.33, "tensor": [[-2.65, -0.18, 0.07], [-0.26, -1.66, -0.12], [-0.05, -0.13, -2.68]]}, {"site": "S3", "mean": -2.24, "tensor": [[-2.65, 0.18, -0.01], [0.32, -2.34, -0.3], [0.1, -0.2, -1.73]]}], "infrared_active_frequencies_cm-1": [48, 56, 67, 77, 111, 129, 134, 155, 164, 176, 184, 196, 202, 217, 228, 275, 277, 298, 301, 391, 489, 536], "permittivity_that_each_adds": [0.54, 0.01, 0.03, 0.08, 0.1, 0.45, 2.63, 0.01, 0.08, 1.04, 0.39, 0.69, 1.12, 0.02, 0.6, 0.14, 0.07, 0.04, 0.03, 0.0, 0.27, 0.13], "other_optical_frequencies_cm-1": [62, 84, 89, 90, 95, 110, 110, 126, 138, 155, 163, 195, 202, 215, 217, 219, 231, 264, 286, 291, 300, 390, 506, 541], "highest_polar_longitudinal_frequency_cm-1": 554}, "structure": {"cell": {"a": 10.446, "c": 5.874}, "sites": [["La", "6c", 0.1219, 0.3585, 0], ["Au", "2a", 0, 0, 0.0223], ["Si", "2b", "1/3", "2/3", 0.4115], ["S", "2b", "1/3", "2/3", 0.7702], ["S", "6c", 0.0879, 0.2636, 0.512], ["S", "6c", 0.1183, 0.5915, 0.2712]], "relaxed_in": "r²SCAN", "starting_structure": "a guess, made by putting other elements into another crystal's structure, and relaxing or resizing it with learned potentials"}, "ground_state": {"method": "r²SCAN", "program": "dft", "energy_above_hull_meV_per_atom": 0, "magnetic_order": "none"}, "notes_on_the_results": {"notes": ["The k-mesh may be coarse for the vibrations. It wasn't refined further, since a small error in their forces would change the static permittivity by under 4%.", "Of the 8.46 that the ions add to the mean permittivity, 2.63 comes from the vibration at 134 cm⁻¹ (kinetic energy 48% S, 38% La and 13% Si), 1.12 from that at 202 cm⁻¹ (92% S) and 1.04 from that at 176 cm⁻¹ (82% S and 16% La). The lowest vibration that adds 0.1 or more is at 48 cm⁻¹ (52% Au and 38% La), and adds 0.54. The polar vibrations' mean frequency, weighted by what each adds and taken over inverse squares, is 125 cm⁻¹.", "The lowest optical vibration's kinetic energy is 52% Au and 38% La, and the highest one's 64% Si and 36% S."]}, "run_times": {"this_property": ["r²SCAN DFPT Γ-point phonons, permittivity and Born charges with their ground state (24 atoms, 45 k-points, further k-points of its own for the field's response): 2.5 min on 16 vCPUs (AMD EPYC)."]}}